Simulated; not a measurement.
{"property": "capture of carriers at a defect's level", "host": "wurtzite GaN", "formula": "GaN", "space_group": "P6_3mc", "defect": "As on a site of N next to Zn on a site of Ga", "symbol": "As_N–Zn_Ga", "level": "(+1/0)", "series": ["Capture at the levels of As_N–Zn_Ga in wurtzite GaN", "Capture at the (+1/0) level of As_N in wurtzite GaN, alone and with a neighbouring defect", "Capture at the (+1/0) level of Zn_Ga in wurtzite GaN, alone and with a neighbouring defect"], "method": "Every value is calculated by DFT, and not measured, in our plane-wave PAW DFT code. Each is under its method's name: the screened hybrid HSE06; DD-r²SCAN, which is r²SCAN with a share of 1/ε∞ = 0.184 of unscreened exact exchange; the middle-range hybrid HISS; or plain r²SCAN, whose gap is too narrow. The cell has 156 sites, on r²SCAN's lattice, with one mean-value k-point and smooth cutoffs centred on 480 eV (HSE06 and HISS) and 510 eV (DD-r²SCAN and r²SCAN). Each charge's start came from a search of many sites, shapes and spins in r²SCAN and HSE06, on an earlier build. HSE06 relaxed those starts. To find two states that a downhill path joins, one charge's structure is then given the other charge and relaxed. Each method relaxed both states at those spins, and followed each along the line through the minima, with closed shells kept unpolarised. Lower electronic states were searched for at both minima's structures, and not at the other points. The points take a looser SCF tolerance than the default, which moved a test's energy by under 0.2 meV. Where the carrier leaves its orbital on the defect, the difference of the two curves is extended as a straight line. Levels have Kumagai and Oba's correction (Phys. Rev. B 89, 195205), and count from that method's own band edges. The ions beyond the cell are added, as a second vibration that a point charge displaces, to the relaxation energies, Huang–Rhys factors, light, barriers and cross-sections. Cross-sections follow Alkauskas, Yan and Van de Walle (Phys. Rev. B 90, 075202), on each method's anharmonic curves. All take HSE06's electron–phonon coupling with the bands within 26 meV of the edge, uncorrected for the cell's charge, and a point charge's Sommerfeld factor at HSE06's harmonic mean mass. That analysis is by our own code. There is no spin–orbit coupling, dispersion term, vibrational entropy or narrowing of the gap by vibrations.", "lab_check": {"result": "This kind missed most of the marks that were set before it was compared with measurements. Only its levels passed. The figures are HSE06's, mostly for Si, Ge and GaN, and no gate oxide or silicon nitride was checked.", "levels": "Passed in HSE06 and DD-r²SCAN, and missed in the other two. 55 of 57 were found, and missed by 0.13 eV on average (10% of the gap), and by up to 0.67. DD-r²SCAN's missed by 0.13, HISS's by 0.18 and r²SCAN's by 0.28. Differences within a host missed by 0.14 eV, which is 90% of their mean size, though those over 0.2 eV had the right sign in 93% of pairs. The only three in oxides (Ga₂O₃ and ZnO) were all about 0.4 eV too shallow (34 to 71% of their depth). HSE06's gaps of GaN and AlN are 8% too narrow, and the other hybrids' 5 to 16% too wide. Oxides' gaps may be further off.", "relaxation_energies": "Missed. 20 were too large by 0.17 eV on average (53% of the measured mean), as an offset and not a factor, and the other hybrids' were larger still. In GaN about 0.07 eV of that comes from how the measured ones are defined. Changes within a host were good to 28%, and those over 0.1 eV had the right sign in 96% of pairs. Ten phonon energies were 37% too low, largely as they leave out the ions beyond the cell.", "light": "Missed. All 16 energies were too low, by 0.45 eV on average (17%; DD-r²SCAN's missed by 12% and HISS's by 11%) and by up to 1.3 in ZnO, though changes over 0.2 eV within a host all had the right sign. Ten widths in GaN were within 11% on average, but their order was unreliable.", "cross_sections": "Missed badly. 30 of 44 got a value. The 16 that release under three times their relaxation energy were off by a median factor of 10, and by up to 10⁵. The other 14 were off by a median factor of about 6,000, and by up to 10¹⁰ or more, nearly all too low, as were all 7 at attractive centres.", "barriers": "Missed. The cross-sections' own had a value for only 11, which missed by 0.02 eV on average, or as much as their size. Of the 16 classical barriers on the curves, 8 were under 0.1 eV, and the rest were 0.12 to 2.3 eV. So a high barrier or a small cross-section here doesn't show that the real capture is slow."}, "known_error": "A random sample, of 69 levels of 25 defects, was repeated in HSE06 in a cell about twice as large, at one k-point. In gaps over 2 eV the levels moved by 0.3% of the gap on average, the relaxation energies by 1.5% of their mean and the barriers by 5% of theirs. In narrower gaps those were 1.3%, 7% and 27%, the last mostly in a few cases. Cross-sections typically moved under twofold, but at worst by over 10⁵ (in Ge). By the later, fuller set of those repeats, about one in nine distances between the minima, and one in seven Huang–Rhys factors, moved by 10% or more. Searching 26 crossings in all coordinates changed their barriers by about 20% of their mean, and lowered 5 by over 0.1 eV. In a small cell, VASP's HSE06 repeated 172 sums of the two relaxation energies to 0.3% of their mean in the wider gaps, and to 0.5% in the narrower. In one more it ended in another electronic state, and was 55% higher. A barrier that rests on an extended curve is rough. Searching 61 defects again, with three times the random moves, found a lower state at 7 of their 183 stable charges (4%).", "definitions": "Q is the mass-weighted distance along the straight line from the higher charge's minimum (x = 0) to the lower's (x = 1). A charge's relaxation energy is its energy at the other's structure above its own minimum. Its phonon energy is from the cell's curvature along Q about that minimum, and its Huang–Rhys factor counts the phonons in its relaxation. A barrier on the curves is the least classical energy at which the two states meet, with the carrier at its band's edge. Tunnelling or a crossing off the line can make a real activation energy far lower, and a repulsive centre's field adds to it. Marcus's is (released − λ)²/4λ, for the mean relaxation energy λ, where the two are within twofold. A capture is inverted if it releases more than the final charge's relaxation energy. Light's energies are vertical ones, between the level and that band's edge. They're given where they lie in the gap and both charges keep the carrier on the defect, and don't show that it glows. A width is at half height, for a Gaussian. It takes one vibration along the line for all those in the cell, and so is narrower than they would give wherever soft and stiff ones both take part. A cross-section is for direct capture by many phonons alone, into one final structure, and is the coefficient over √(3kT/m), with the density-of-states mass. It leaves out capture through excited or hydrogen-like states, other vibrations, Auger capture and light, so a real one can be far larger. The carrier is taken to be in its band, though many oxides trap holes by themselves. A host's atom between the sites, with an empty site beside it, has sometimes just swung aside by about 1 Å, with its bonds whole. A small v is a vacancy.", "notes_with_values_in_HSE06_unless_they_name_another_method": ["Some of these results are doubtful; see the notes after them."], "band_gap_eV": {"HSE06": 3.21, "DD-r²SCAN": 3.69, "HISS": 4.06, "r²SCAN": 2.36}, "level_above_valence_band_eV": {"HSE06": 0.43, "DD-r²SCAN": 0.54, "HISS": 0.54, "r²SCAN": 0.13}, "distance_between_the_minima_u½Å": {"HSE06": 1.08, "DD-r²SCAN": 1.02, "HISS": 1.15, "r²SCAN": 0.83}, "longest_move_of_an_atom_Å": {"HSE06": 0.06, "DD-r²SCAN": 0.05, "HISS": 0.06, "r²SCAN": 0.04}, "part_of_each_relaxation_energy_from_ions_beyond_the_cell_eV": 0.14, "states": [{"charge": 1, "net_spin_μB": 0, "structure_in_HSE06": "One As lies on a 4-fold site of N, with 3 Ga at 2.32 Å and 1 Zn at 2.40 Å. One Zn lies 0.52 Å from a 4-fold site of Ga, with 3 N at 1.93 to 1.94 Å and 1 As at 2.40 Å. Those two atoms are 2.40 Å apart.", "relaxation_energy_eV": {"HSE06": 0.32, "DD-r²SCAN": 0.31, "HISS": 0.36, "r²SCAN": 0.24}, "phonon_energy_meV": {"HSE06": 35, "DD-r²SCAN": 36, "HISS": 37, "r²SCAN": 34}, "Huang_Rhys_factor": {"HSE06": 6.5, "DD-r²SCAN": 6.1, "HISS": 7.5, "r²SCAN": 4.3}}, {"charge": 0, "net_spin_μB": 1, "structure_in_HSE06": "One As lies on a 4-fold site of N, with 3 Ga at 2.29 Å and 1 Zn at 2.36 Å. One Zn lies 0.47 Å from a 4-fold site of Ga, with 3 N at 1.96 Å and 1 As at 2.36 Å. Those two atoms are 2.36 Å apart.", "relaxation_energy_eV": {"HSE06": 0.35, "DD-r²SCAN": 0.33, "HISS": 0.4, "r²SCAN": 0.26}, "phonon_energy_meV": {"HSE06": 38, "DD-r²SCAN": 39, "HISS": 40, "r²SCAN": 38}, "Huang_Rhys_factor": {"HSE06": 6.9, "DD-r²SCAN": 6.4, "HISS": 7.8, "r²SCAN": 4.6}}], "electron_capture": {"reaction": "As_N–Zn_Ga(+1) + e⁻ → As_N–Zn_Ga(0)", "centre": "attractive", "energy_released_eV": {"HSE06": 2.78, "DD-r²SCAN": 3.15, "HISS": 3.52, "r²SCAN": 2.23}, "barrier_on_the_curves_eV": {"HSE06": "over 2.5", "DD-r²SCAN": "over 2.5", "HISS": "over 2.5", "r²SCAN": "over 2.5"}, "Marcus's_barrier_eV": {"HSE06": "over 2.5", "DD-r²SCAN": "over 2.5", "HISS": "over 2.5", "r²SCAN": "over 2.5"}, "emitted_light_eV": {"HSE06": 2.44, "DD-r²SCAN": 2.81, "HISS": 3.12, "r²SCAN": 1.97}, "its_width_at_0_K_eV": {"HSE06": 0.34, "DD-r²SCAN": 0.34, "HISS": 0.36, "r²SCAN": 0.32}, "absorbed_light_that_frees_the_carrier_eV": {"HSE06": 3.1, "DD-r²SCAN": 3.45, "HISS": 3.88}, "doubts_on_the_cross_section": "In HSE06 the capture releases over three times its relaxation energy, where one vibration gives far too little, and other routes usually take over. An attractive centre often captures much faster through its hydrogen-like states.", "direct_multiphonon_cross_section_at_300_K_cm²": {"HSE06": "under 1e-24", "DD-r²SCAN": "under 1e-24", "HISS": "under 1e-24", "r²SCAN": "under 1e-24"}, "in_HSE06": {"coupling_eV_per_u½Å": 0.0048, "coupling_taken_at": "As_N–Zn_Ga(0)", "Sommerfeld_factor_at_300_K": 7.4}}, "hole_capture": {"reaction": "As_N–Zn_Ga(0) + h⁺ → As_N–Zn_Ga(+1)", "centre": "neutral", "energy_released_eV": {"HSE06": 0.43, "DD-r²SCAN": 0.54, "HISS": 0.54, "r²SCAN": 0.13}, "barrier_on_the_curves_eV": {"HSE06": 0.01, "DD-r²SCAN": 0.05, "HISS": 0.02, "r²SCAN": 0.01}, "Marcus's_barrier_eV": {"HSE06": 0.01, "DD-r²SCAN": 0.04, "HISS": 0.02, "r²SCAN": 0.01}, "emitted_light_eV": {"HSE06": 0.11, "DD-r²SCAN": 0.24, "HISS": 0.18}, "absorbed_light_that_frees_the_carrier_eV": {"HSE06": 0.78, "DD-r²SCAN": 0.88, "HISS": 0.94, "r²SCAN": 0.39}, "direct_multiphonon_cross_section_at_300_K_cm²": {"HSE06": 1.2e-14, "DD-r²SCAN": 4.9e-15, "HISS": 9.5e-15, "r²SCAN": 6.5e-15}, "its_range_among_the_hybrids_in_decades": 0.4, "in_HSE06": {"coupling_eV_per_u½Å": 0.05, "coupling_taken_at": "As_N–Zn_Ga(+1)", "Sommerfeld_factor_at_300_K": 1.0, "coefficient_at_300_K_cm³_per_s": 1.2e-07, "cross_section_cm²": {"150 K": 1.6e-14, "450 K": 9.8e-15}, "its_activation_energy_near_300_K_eV": -0.01}}, "agreement_between_methods": {"the_level_lies": {"in the gap's lower half": "HSE06, DD-r²SCAN, HISS and r²SCAN"}, "the_lower_barrier_on_the_curves_is": {"the hole's": "HSE06, DD-r²SCAN, HISS and r²SCAN"}, "the_electron's_capture_is": {"inverted": "HSE06, DD-r²SCAN, HISS and r²SCAN"}, "the_hole's_capture_is": {"inverted": "HSE06, DD-r²SCAN and HISS", "not inverted": "r²SCAN"}, "range_of_λ_among_the_hybrids_as_percent_of_its_mean": 18}, "atoms_in_HSE06": {"orbital_that_takes_the_carrier": "By Löwdin's projections at x = 0.5 and one k-point, which can make like atoms differ, it has 46% on As1 (mostly p), 7% on N3 (mostly p), 7% on N2 (mostly p) and 6% on N1 (mostly p), and 6% on the half of the atoms that is furthest from the defect.", "bonds_and_near_distances_that_change_most_Å_from_+1_to_0": ["Ga4–N3 1.974 → 1.929", "N2–Ga5 1.971 → 1.928", "As1–Zn1 2.401 → 2.364", "Ga2–As1 2.322 → 2.286", "Ga1–As1 2.320 → 2.286", "N4–Ga6 1.974 → 1.943"], "columns": "atom | place at x = 0, in Å from the defect's middle | move to x = 1, in Å | moments at x = 0 and 1, in μB | Bader charges likewise", "nearest_atoms": ["As1 | -0.97 -0.56 -0.43 | -0.01 -0.01 0.01 | 0.00 0.42 | -0.51 -0.75", "Zn1 | 0.97 0.56 0.43 | -0.04 -0.02 -0.03 | 0.00 0.11 | 1.01 1.01", "N1 | 0.55 0.32 2.30 | 0.02 0.01 0.02 | 0.00 0.06 | -1.61 -1.64", "N2 | 0.54 2.23 -0.44 | 0.03 0.04 0.01 | 0.00 0.06 | -1.59 -1.64", "N3 | 2.20 -0.66 -0.45 | 0.05 0.01 0.01 | 0.00 0.06 | -1.59 -1.64", "Ga1 | -0.97 -2.73 0.38 | -0.03 0.02 -0.02 | 0.00 0.02 | 1.51 1.50", "Ga2 | -2.86 0.53 0.39 | 0.00 -0.04 -0.03 | 0.00 0.03 | 1.51 1.50", "Ga3 | -0.99 -0.58 -2.75 | -0.01 -0.01 0.04 | 0.00 0.02 | 1.54 1.52", "Ga4 | 3.79 0.31 0.23 | 0.01 0.00 0.00 | 0.00 0.01 | 1.67 1.68", "Ga5 | 2.16 3.12 0.23 | 0.00 0.00 0.00 | 0.00 0.01 | 1.67 1.68", "N4 | -4.23 -0.58 -0.40 | -0.05 0.00 0.00 | 0.00 0.04 | -1.65 -1.67", "Ga6 | -5.86 0.33 0.24 | -0.01 0.00 0.00 | 0.00 0.01 | 1.68 1.68"]}, "curves_in_HSE06": {"columns": "x | Q in u½Å | the cell's energy in eV above its own minimum, of As_N–Zn_Ga(+1) | of As_N–Zn_Ga(0). Brackets mark a point that the curve leaves out, as one charge's electrons are changing their state there or before it, and a dash one that wasn't obtained.", "points": ["-3.94 | -4.27 | 2.590 | 4.554", "-2.87 | -3.11 | 1.393 | 2.857", "-1.86 | -2.02 | 0.596 | 1.601", "-0.90 | -0.97 | 0.140 | 0.717", "0.00 | 0.00 | 0.000 | 0.202", "0.25 | 0.27 | 0.011 | 0.114", "0.50 | 0.54 | 0.043 | 0.051", "0.75 | 0.81 | 0.097 | 0.013", "1.00 | 1.08 | 0.172 | 0.000", "1.83 | 1.98 | 0.568 | 0.142", "2.70 | 2.92 | (1.204) | 0.603", "3.58 | 3.88 | (2.053) | 1.397", "4.53 | 4.91 | – | 2.566"]}, "host_crystal": {"primitive_cell_Å": ["3.1839 0.0000 0.0000", "-1.5920 2.7574 0.0000", "0.0000 0.0000 5.1846"], "supercell_matrix": [[3, -1, 1], [-2, -3, 2], [1, -2, -2]], "nearest_image_Å": 12.6, "means_over_directions_in_r²SCAN": {"optical_permittivity": 5.43, "static_permittivity": 9.95, "mean_longitudinal_optical_phonon_meV": 91}, "masses_of_one_band_and_valley_in_HSE06": {"electron": {"density_of_states": 0.2, "harmonic_mean": 0.2}, "hole": {"density_of_states": 1.4, "harmonic_mean": 0.51}}}, "notes_on_the_results": {"notes_with_values_in_HSE06_unless_they_name_another_method": ["In the search for starts As_N–Zn_Ga(+1) had another spin within 0.1 eV, so its spin is undecided."]}, "run_times": ["HSE06 relaxation and search for lower electronic states in our DFT code, 3 runs (156 atoms): 26 to 37 s each on one H100.", "HSE06 in our DFT code: both charges' relaxations, the points of both curves, and the searches for lower electronic states (156 atoms): 230 s on one H100.", "HSE06 relaxation of the perfect supercell, and band edges in the primitive cell, in our DFT code (156 atoms): 19 s on one H200.", "HSE06 electron–phonon couplings with the band edges in our DFT code (156 atoms): 122 s on one H100.", "DD-r²SCAN in our DFT code: both charges' relaxations, the points of both curves, and the searches for lower electronic states (156 atoms): 458 s on one H100.", "DD-r²SCAN relaxation of the perfect supercell, and band edges in the primitive cell, in our DFT code (156 atoms): 17 s on one H200.", "HISS in our DFT code: both charges' relaxations, the points of both curves, and the searches for lower electronic states (156 atoms): 415 s on one H100.", "HISS relaxation of the perfect supercell, and band edges in the primitive cell, in our DFT code (156 atoms): 28 s on one H200.", "r²SCAN in our DFT code: both charges' relaxations, the points of both curves, and the searches for lower electronic states (156 atoms): 1,981 s on 32 vCPUs (Intel Xeon Platinum 8488C).", "r²SCAN relaxation of the perfect supercell, and band edges in the primitive cell, in our DFT code (156 atoms): 12 s on one H200."]}